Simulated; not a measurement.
{"formula": "C9H10ClNO", "space_group": "P-1", "property": "spin–orbit splittings at the band edges", "method": {"name": "r²SCAN with spin–orbit coupling", "program": "dft", "known_error": "In our tests on 11 semiconductors with no atom heavier than tellurium, r²SCAN's split-off energies were typically 5% under the measured ones (in Carrier and Wei, arXiv:cond-mat/0403409), while its gaps are usually too narrow, and its spin splittings have had only one test against measurement (Sakano et al., arXiv:1205.3005)."}, "notes": ["The bands, and so the gap, were made self-consistent with spin–orbit coupling, with no atom moved.", "The crystal has an inversion, which with time reversal keeps every level twofold, so no band's spins are split.", "Coordinates of k are in the reciprocal axes of the conventional cell.", "The remaining notes are on the crystal's structure and ground state.", "In a crystal of molecules, the gap in r²SCAN+rVV10 was typically 35 to 45% narrower than by G₀W₀ in our tests."], "values": {"r²SCAN_gap_without_the_coupling_eV": 2.1, "r²SCAN_gap_with_the_coupling_eV": 2.1, "valence_top_at": "zone-boundary point k = (0, 0.5, −0.5)", "conduction_bottom_at": "near k = (0.38, −0.37, 0.25)", "valence_spin_splitting_meV": 0, "valence_spin_splitting_coefficient_α_eV_Å": 0, "conduction_spin_splitting_meV": 0, "conduction_spin_splitting_coefficient_α_eV_Å": 0}, "structure": {"cell": {"a": 6.218, "b": 6.887, "c": 10.181, "alpha": 98.28, "beta": 95.95, "gamma": 104.86}, "sites": [["C", "2i", 0.0303, 0.2663, 0.1219], ["C", "2i", 0.0326, 0.758, 0.0206], ["C", "2i", 0.0808, 0.7767, 0.6611], ["C", "2i", 0.0927, 0.2823, 0.7609], ["C", "2i", 0.1426, 0.3095, 0.4011], ["C", "2i", 0.1369, 0.796, 0.7972], ["C", "2i", 0.2636, 0.3521, 0.1829], ["C", "2i", 0.2715, 0.8466, 0.0839], ["C", "2i", 0.3083, 0.3729, 0.3253], ["H", "2i", 0.009, 0.1256, 0.7121], ["H", "2i", -0.0063, 0.3815, 0.7288], ["H", "2i", 0.1825, 0.3228, 0.5087], ["H", "2i", 0.2594, 0.3301, 0.7325], ["H", "2i", 0.2848, 0.3634, 0.9611], ["H", "2i", 0.2934, 0.8505, 0.1916], ["H", "2i", 0.3111, 0.8588, 0.8419], ["H", "2i", 0.3314, 1.0026, 0.0653], ["H", "2i", 0.3757, 0.7573, 0.0385], ["H", "2i", 0.4817, 0.436, 0.3724], ["O", "2i", 0.4232, 0.4054, 0.1145], ["N", "2i", 0.1246, 0.2998, 0.9056], ["Cl", "2i", 0.2849, 0.8693, 0.5632]], "relaxed_in": "r²SCAN+rVV10", "starting_structure": "a measured one from the Crystallography Open Database"}, "ground_state": {"method": "r²SCAN+rVV10", "program": "dft", "energy_above_hull_meV_per_atom": 232, "magnetic_order": "none"}, "notes_on_the_results": {"notes": ["Without the coupling, neither edge is a threefold level that lies clear of the other bands, so no split-off energy is given.", "The remaining notes are on the crystal's structure and ground state.", "Its volume ends 8% smaller than in the measured structure from which it began. The calculation leaves out thermal and zero-point expansion."]}, "run_times": {"this_property": ["r²SCAN single point, 2 runs (44 atoms): 7 s (24 k-points) and 22 s (112 k-points) on 16 vCPUs (Intel Xeon).", "r²SCAN single point with band energies, 3 runs (44 atoms, 24 k-points): from 11 s (bands at 15 k-points) to 24 s (bands at 114 k-points) on 16 vCPUs (Intel Xeon), summing to 49 s.", "r²SCAN+SOC single point with band energies (44 atoms, 24 k-points, with a search for the band edges over many further k-points): 10 s on 16 vCPUs (AMD EPYC).", "Together these used 23 vCPU-minutes."]}}